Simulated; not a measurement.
{"formula": "LaSnSbO6", "space_group": "P312", "property": "Seebeck coefficient against doping and temperature", "of": {"carriers": "holes"}, "method": {"name": "Boltzmann equation at a constant relaxation time, on HSE06's bands with spin–orbit coupling, as our own script fitted them to its levels and r²SCAN's", "program": "The DFT code and BoltzTraP2 26.3.1", "known_error": "In our only tests with gaps over 1 eV in r²SCAN, on three oxides and TiCoSb, whose gaps reach 2.2 eV, it fell short of all 14 measured coefficients, typically by a third."}, "notes": ["BoltzTraP2 interpolated the bands from 97 k-points that symmetry leaves distinct, and misses further points near the edges by about 2 meV.", "Each mass is that of one parabolic band with as many holes and the same conductivity or Seebeck coefficient.", "The values without an axis are for grains of all orientations side by side.", "While one sign of carrier conducts, the coefficient depends on how the relaxation time changes with energy, and not on its length. The second set of values has scattering in proportion to the density of states, which in doped crystals missed measurements by more, nearly always falling short, and sometimes had the wrong sign.", "Doping only moves the Fermi level in the static crystal's bands, which is crude at 10²¹ per cm³. Phonon drag and polarons are left out, and whether the crystal can be so doped or so heated isn't calculated.", "The remaining notes are on the crystal's structure and ground state.", "The gap in r²SCAN is typically 20 to 30% too narrow, by our tests."], "caution": "Some of these results are doubtful; see the notes after them.", "values": {"net_doping_per_cm3": [1e+18, 1e+19, 1e+20, 1e+21], "seebeck_coefficient_microvolt_per_K": {"300 K": [769, 571, 374, 184], "600 K": [833, 634, 436, 238], "900 K": [866, 668, 469, 271]}, "seebeck_coefficient_with_scattering_by_density_of_states_microvolt_per_K": {"300 K": [706, 508, 313, 139], "600 K": [795, 597, 399, 204], "900 K": [837, 639, 441, 244]}, "seebeck_coefficient_by_axis_microvolt_per_K": {"a": {"300 K": [752, 553, 356, 165], "600 K": [816, 618, 420, 222], "900 K": [856, 658, 460, 262]}, "c": {"300 K": [804, 605, 408, 214], "600 K": [854, 656, 458, 258], "900 K": [877, 679, 480, 280]}}, "conductivity_over_relaxation_time_1e18_per_ohm_m_s": {"300 K": [0.0077, 0.077, 0.77, 7.2], "600 K": [0.0056, 0.056, 0.56, 5.3], "900 K": [0.0042, 0.042, 0.42, 4.0]}, "conductivity_over_relaxation_time_by_axis_1e18_per_ohm_m_s": {"a": {"300 K": [0.0077, 0.077, 0.76, 6.7], "600 K": [0.0048, 0.048, 0.48, 4.4], "900 K": [0.0034, 0.034, 0.34, 3.2]}, "c": {"300 K": [0.0079, 0.079, 0.79, 8.2], "600 K": [0.0073, 0.073, 0.72, 7.1], "900 K": [0.0059, 0.059, 0.59, 5.7]}}, "fermi_level_below_the_valence_band_top_eV": {"300 K": [-0.17, -0.11, -0.05, 0.02], "600 K": [-0.4, -0.28, -0.16, -0.03], "900 K": [-0.64, -0.47, -0.29, -0.1]}, "conductivity_mass_in_electron_masses": {"300 K": [3.6, 3.6, 3.7, 3.9], "600 K": [5.0, 5.0, 5.0, 5.3], "900 K": [6.7, 6.7, 6.7, 7.0]}, "seebeck_mass_in_electron_masses": {"300 K": [8.5, 8.5, 8.5, 8.3], "600 K": [6.9, 6.9, 6.9, 6.6], "900 K": [6.0, 6.0, 5.9, 5.8]}, "highest_power_factor_over_relaxation_time_1e10_W_per_m_K2_s": {"300 K": 24, "600 K": 30, "900 K": 30}, "doping_at_that_power_factor_per_cm3": {"300 K": 1e+21, "600 K": 1e+21, "900 K": 1e+21}, "seebeck_coefficient_at_that_power_factor_microvolt_per_K": {"300 K": 184, "600 K": 238, "900 K": 271}, "gap_of_these_bands_eV": 5.03}, "structure": {"cell": {"a": 5.343, "c": 5.206}, "sites": [["La", "1a", 0, 0, 0], ["Sn", "1d", "1/3", "2/3", 0.5], ["Sb", "1f", "2/3", "1/3", 0.5], ["O", "6l", 0.3731, 0.0105, 0.2858]], "relaxed_in": "r²SCAN", "starting_structure": "a calculated one, made by putting other elements into a structure from the Materials Project or the Crystallography Open Database and relaxing it with the learned potential PET-OMat"}, "ground_state": {"method": "r²SCAN", "program": "dft", "energy_above_hull_meV_per_atom": 0, "magnetic_order": "none"}, "notes_on_the_results": {"notes": ["The bands are r²SCAN's, corrected by a fit to HSE06's own levels at 43 k-points. Near the edges the fit misses a point that is left out of it by about 5 meV, on average.", "The bands have a gap of 5.03 eV, against a gap of 4.00 eV in r²SCAN with spin–orbit coupling. HSE06 places f bands only roughly, so these results would be unreliable if the narrow f bands of La lay near a band edge, which this calculation doesn't tell.", "Within 0.3 eV of their top, the valence bands have maxima at a point near k = (0.23, 0, 0) (one valley, in one spin–orbit branch), at a point near k = (0.24, 0, 0) (one valley, in one spin–orbit branch, 0.02 eV lower), at a point near k = (0.1, 0.1, 0.04) (6 valleys, in one spin–orbit branch, 0.10 eV lower), at a point near k = (0.13, 0.13, 0.01) (6 valleys, in one spin–orbit branch, 0.13 eV lower) and further off at other points. Here k is in the reciprocal axes of the conventional cell. Valleys with a barrier of under 15 meV between them count as one. Where the coupling parts the spins, a valley that is named for a point may lie beside it.", "The highest power factor is sought among the dopings of 10¹⁷ to 10²¹ per cm³ that give the coefficient the carriers' own sign, and leave the Fermi level within 0.5 eV of the gap. At 300, 600 and 900 K it is still rising at one of those limits."]}, "run_times": {"this_property": ["r²SCAN+SOC single point with band energies, 2 runs (9 atoms, 81 k-points): 11 s (bands at 114 k-points) and 17 s (bands at 44 k-points) on 16 vCPUs.", "r²SCAN+SOC single point with band energies, 3 runs (9 atoms, 81 k-points): from 22 s (bands at 6 k-points) to 26 s (bands at 13 k-points) on 4 vCPUs (Intel Xeon), summing to 70 s.", "Gaussian-process model of a hybrid's correction to the bands, 3 runs: 1 to 2 s each on 4 vCPUs (AMD EPYC), summing to 4 s.", "HSE06+SOC single point with band energies, 2 runs (9 atoms, 4×4×4 k-mesh, light settings): 3.1 min (bands at 12 k-points) and 3.9 min (bands at 18 k-points) on 16 vCPUs (Intel Xeon).", "BoltzTraP2, band interpolation and Boltzmann transport (9 atoms, 20 bands, 97 irreducible k-points): 8 s on 4 vCPUs (AMD EPYC).", "BoltzTraP2, band interpolation and search for valleys (9 atoms, 20 bands, 97 irreducible k-points): 4 s on 4 vCPUs (AMD EPYC).", "Together these used 2.1 vCPU-hours."]}}